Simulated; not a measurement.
{"formula": "NH6AsO4", "space_group": "I-42d", "property": "Bader charges", "method": {"name": "r²SCAN, with Bader's analysis of the density", "program": "our DFT code", "known_error": "In our tests on over 100 crystals, our DFT code's and VASP's mean charges of an element differed by 0.01 e in the median, and by about 0.3 e at most, in perchlorates, where our DFT code's match a calculation with all the electrons."}, "notes": ["Sites are numbered by element in the order of the structure's list, and are given only where an element's atoms differ by 0.05 e or more.", "A Bader charge is not an oxidation state: in a salt it's usually smaller, and in an alloy it also counts how the atoms share the space.", "Our own script averages the atoms' charges, and gives any maximum of the density on a bond between two like atoms of a non-metal or metalloid to those atoms.", "The remaining notes are on the crystal's structure and ground state.", "The gap in r²SCAN is typically 20 to 30% too narrow, by our tests."], "caution": "The crystal's structure or ground state is in some doubt; see the notes after the results.", "structure": {"cell": {"a": 7.583, "c": 7.798}, "sites": [["N", "4a", 0, 0, 0], ["H", "8d", 0.3451, 0.25, 0.125], ["H", "16e", 0.0194, 0.6104, 0.3245], ["As", "4b", 0, 0, 0.5], ["O", "16e", 0.0916, 0.6604, 0.8718]], "relaxed_in": "r²SCAN", "starting_structure": "a calculated one from the Materials Project"}, "values": {"mean_charges_e": {"N": -1.19, "H": 0.56, "As": 2.83, "O": -1.25}, "charges_of_unlike_sites_e": {"H1": 0.66, "H2": 0.51}, "mean_basin_volumes_Å3": {"N": 16.7, "H": 2.1, "As": 8.1, "O": 18.0}}, "ground_state": {"method": "r²SCAN", "program": "our DFT code", "energy_above_hull_meV_per_atom": 34, "magnetic_order": "none"}, "notes_on_the_results": {"notes": ["The basins leave out 2% of the cell, where the density is under 0.001 electrons per bohr³.", "The remaining notes are on the crystal's structure and ground state.", "Learned potentials relaxed some other structures of this formula and put them higher, and DFT didn't calculate them, so one may still be lower."]}, "run_times": {"this_property": ["Our DFT code, r²SCAN single point with Bader charges (24 atoms, 192 k-points): 19 s on 4 vCPUs (AMD EPYC)."]}}